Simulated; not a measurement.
{"formula": "BiGaS3", "space_group": "Ama2", "property": "refractive index and optical absorption", "method": {"name": "r²SCAN with spin–orbit coupling, by independent particles, with the shift that would give HSE06's gap without the coupling, and without excitons, local fields or phonons", "program": "dft", "known_error": "In our tests it missed 15 measured gaps of compounds of Tl, Pb or Bi by 0.4 eV on average, mostly too low, and eight refractive indices were 4% too high."}, "notes": ["Each transition is smeared by 0.1 eV, which limits how well an onset is placed.", "Local fields would lower the index and the absorption most for light polarised perpendicular to its layers. In our tests on four layered semiconductors, that index less the one within the layers was 0.2 to 0.6 too high, so a large birefringence may be half the real one, and a small one many times too small or of the wrong sign.", "The remaining notes are on the crystal's structure and ground state.", "Without spin–orbit coupling, the gap in r²SCAN+rVV10 of a compound of Pb, Bi or Po can be far wider than the real one, as it is in PbTe and Bi₂Te₃.", "With spin–orbit coupling a gap in r²SCAN+rVV10 is usually too narrow, so it needn't be nearer the real one than the gap without."], "caution": "The crystal's structure or ground state is in some doubt; see the notes after the results.", "structure": {"cell": {"a": 3.872, "b": 21.377, "c": 6.173}, "sites": [["Bi", "4b", 0.25, 0.1625, 0], ["Ga", "4b", 0.25, 0.3874, 0.0495], ["S", "4b", 0.25, 0.0693, 0.7074], ["S", "4b", 0.25, 0.2904, 0.2044], ["S", "4b", 0.25, 0.4103, 0.6973]], "relaxed_in": "r²SCAN+rVV10", "starting_structure": "a calculated one from the Alexandria database"}, "values": {"refractive_index_at_long_wavelengths": 2.8, "electronic_permittivity": 7.82, "refractive_index_at_589_nm": 3.24, "refractive_index_at_589_nm_by_polarisation": {"along a": 3.31, "along b": 3.23, "along c": 3.18}, "birefringence_at_long_wavelengths": 0.072, "birefringence_at_589_nm": 0.132, "abbe_number": null, "onset_of_direct_absorption_at_1_per_μm_eV": 2.24, "onset_above_band_gap_eV": 0.24, "onset_of_direct_absorption_at_10_per_μm_eV": 2.56, "direct_absorption_at_589_nm_per_μm": 0, "efficiency_of_an_ideal_solar_cell_0.5_μm_thick_by_direct_absorption_percent": 16.2}, "ground_state": {"method": "r²SCAN+rVV10", "program": "dft", "energy_above_hull_meV_per_atom": 43, "magnetic_order": "none"}, "notes_on_the_results": {"notes": ["Every transition is moved up by 0.44 eV, which without the coupling would make the least direct gap 2.51 eV, as in HSE06. The coupling narrows r²SCAN's least direct gap by 0.39 eV, to 1.68 eV, which the shift makes 2.12 eV. It narrows r²SCAN's band gap by 0.41 eV, and the same change turns the 2.41 eV in HSE06 into 2.00 eV.", "Some polarisation reaches 1 per μm at 2.14 eV, and at 2.32 eV all of them do, a spread of 0.17 eV. By axis, it is first reached at 2.31 eV along a, 2.14 eV along b and 2.32 eV along c.", "Up to 9 eV, the mean ε₂, smoothed, has peaks of 8.9 at 3.9 eV and 10 at 5.7 eV.", "The mean index rises by 0.6125 from 656 to 486 nm, for an Abbe number of 3.7, which doesn't count, since the crystal absorbs at or near those wavelengths.", "Sunlight (AM1.5G) offers 14.7 mA/cm² above the band gap of 2.00 eV, of which a film 500 nm thick on a mirror, with no reflection at its front, absorbs 10.5 by direct transitions. With only the radiative loss of a perfect absorber with that gap, a film's efficiency would be 16.2%.", "Without the coupling, by the same functional and shift, absorption would reach 1 per μm at 2.71 eV, which is 0.30 eV above its band gap of 2.41 eV; the spread between polarisations would be 0.45 eV; the index at 589 nm would be 2.96; a film's efficiency would be 8.6%.", "The remaining notes are on the crystal's structure and ground state.", "Learned potentials relaxed some other structures of this formula and put them higher, and DFT didn't calculate them, so one may still be lower."]}, "run_times": {"this_property": ["r²SCAN single point, 2 runs (10 atoms): 5 s (40 k-points) and 26 s (144 k-points) on 4 vCPUs.", "r²SCAN single point with band energies, 2 runs (10 atoms, 40 k-points): 6 s (bands at 11 k-points) and 10 s (bands at 62 k-points) on 4 vCPUs (AMD EPYC 9R45).", "HSE06 single point with band energies (10 atoms, 48 k-points, bands at 4 k-points): 33 s on 16 vCPUs (AMD EPYC).", "r²SCAN+SOC single point with band energies (10 atoms, 40 k-points, with a search for the band edges over many further k-points): 17 s on 16 vCPUs (AMD EPYC).", "r²SCAN+SOC single point with independent-particle optics (10 atoms, 56 k-points, 3,584-point k-mesh for the optics, 94 empty bands): 18 min on 32 vCPUs (AMD EPYC).", "r²SCAN single point with independent-particle optics (10 atoms, 56 k-points, 3,584-point k-mesh for the optics, 47 empty bands): 4.1 min on 16 vCPUs (AMD EPYC).", "r²SCAN single point with independent-particle optics (10 atoms, 80 k-points, 47 empty bands): 3.8 min on 4 vCPUs (AMD EPYC).", "Together these used 11 vCPU-hours."]}}